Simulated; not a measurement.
{"formula": "NiRuRhIr", "space_group": "R3m", "property": "Bader charges", "method": {"name": "r²SCAN, with Bader's analysis of the density", "program": "our DFT code", "known_error": "In our tests on over 100 crystals, our DFT code's and VASP's mean charges of an element differed by 0.01 e in the median, and by about 0.3 e at most, in perchlorates, where our DFT code's match a calculation with all the electrons."}, "notes": ["A Bader charge is not an oxidation state: in a salt it's usually smaller, and in an alloy it also counts how the atoms share the space.", "Our own script averages the atoms' charges, and gives any maximum of the density on a bond between two like atoms of a non-metal or metalloid to those atoms.", "Electrons between the atoms, as in an electride, count as an atom's unless the density has a maximum there.", "The values leave out spin–orbit coupling.", "The remaining notes are on the crystal's structure and ground state.", "r²SCAN can give a metal moments that are too large, or that the real one lacks, and can choose the wrong order."], "caution": "The crystal's structure or ground state is in some doubt; see the notes after the results.", "values": {"mean_charges_e": {"Ni": 0.22, "Ru": 0.18, "Rh": -0.16, "Ir": -0.24}, "mean_basin_volumes_Å3": {"Ni": 10.8, "Ru": 13.0, "Rh": 14.2, "Ir": 14.8}}, "structure": {"cell": {"a": 2.683, "c": 25.356}, "sites": [["Ni", "3a", 0, 0, 0], ["Ru", "3a", 0, 0, 0.1661], ["Rh", "3a", 0, 0, 0.5844], ["Ir", "3a", 0, 0, 0.4146]], "relaxed_in": "r²SCAN", "starting_structure": "a calculated one from the Alexandria database"}, "ground_state": {"method": "r²SCAN", "program": "our DFT code", "energy_above_hull_meV_per_atom": 68, "magnetic_order": "antiferromagnetic", "kind_of_order_is_decided_in_this_method": false}, "notes_on_the_results": {"notes": ["The remaining notes are on the crystal's structure and ground state.", "The magnetic order is undecided, since the lowest states are too close to rank with confidence."]}, "run_times": {"this_property": ["Our DFT code, r²SCAN single point with Bader charges (8 atoms, 2,700 k-points, spin-polarised): 4.2 min on 16 vCPUs (Intel Xeon)."]}}